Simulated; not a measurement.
{"what": "The passage of one Ag atom through graphene with a six-atom hole (one ring) whose 6 rim atoms each carry one H.", "series": ["Metals through graphene with a six-atom hole (one ring) whose 6 rim atoms each carry one H (the metal changes)", "Ag through openings in graphene (the opening changes)", "Ag through sheets with a six-atom hole (one ring) whose 6 rim atoms each carry one H (the sheet changes)"], "method": "Plane-wave PAW DFT in our DFT code, with a smooth cutoff about 510 eV, Gaussian smearing of 0.05 eV, a dipole correction and a search for lower electronic states at each minimum and top. Structures, and every value that names no other method, are from r²SCAN+rVV10 on a shifted 2×2 k-mesh, at its own lattice constant. The values of HSE06+rVV10, rev-vdW-DF2, RPBE are single points at those structures, and not their own minima or saddles. HSE06's rVV10 has our DFT code's own fitted damping. RPBE has no dispersion. Each value under energies includes the change that r²SCAN+rVV10 gave on a shifted 4×4 k-mesh. The periodic cell is neutral, with one guest, and the sheet free-standing, with no substrate, metal film or field. Energies are static, with no zero-point or thermal terms, and with collinear spin and no spin–orbit coupling.", "search": "The learned potential PET-MAD-S 1.6 proposed the structures: it dropped the atom on up to ten spots of each face (or of one, where they're alike) and put it at 16 random places in the sheet, all within 3.4 Å of the defect's middle, and relaxed 13 ways through, of which 1 had its minima relaxed in DFT. The minima and tops given here were then relaxed in r²SCAN+rVV10, with every atom free and the cell fixed, the tops by a climbing elastic band. The atom was also dropped into the widest channel in r²SCAN+rVV10 itself. The path is the lowest over all those hops, which may be joined through copies by symmetry. Hops that looked far lower than the highest weren't climbed. No path was tried on which the atom stays behind in place of one of the sheet's, so a lower route may exist. The landings and the path were chosen on the coarser k-mesh. In choosing the deepest minimum, one more within 0.15 eV of the lowest was also compared on the finer one.", "lab_check": "The barriers are unchecked, as we found no measured one for a metal's passage through a known opening. Against related measurements, mostly on supported sheets or bulk crystals, r²SCAN+rVV10 missed two of our marks. Taking a top under the free atom's energy plus 0.3 eV as passable, it gave 4 of 5 reported outcomes (3 of them inferred with DFT's help), but not the only one that was blocked, Au at bilayer silica. For K on graphene it gave a binding 46% (0.46 eV) stronger, and a height just over 7% lower, than those on graphite, against marks of 25% and 7%. It met our marks on 6 bond lengths in graphene's holes (1.2% off on average; 4 are EXAFS fits of N-doped carbon powders) and on adatoms' sites and magnetism (5 of 6 right, but not Co's site).", "known_errors": "The search can miss a lower path or minimum. A second one, with other random starts and twice the effort, moved 5 of 58 random cases' barriers by over 0.1 eV: one down by 0.4 eV (53%), and four up by 8 to 14%. Another learned potential led DFT to a barrier over 0.1 eV lower in 2 of 27 (by 4 to 5%), and to such a deeper minimum in 1 of 28 (by 7% of its binding). Cells about twice as large moved 10 barriers by 0.05 eV on average (1.5% of their mean, but 45% of the smallest), and their binding energies by up to 7%, though the cases that depend most on the k-mesh weren't among them. In 4 cases VASP, on the same structures, differed by up to 0.02 eV in the barrier (at most 8%) and up to 0.13 eV in the binding energy (29% of that one).", "definitions": "A minimum counts if the guest has pulled none of the sheet's atoms from its place and lies within 4.2 Å of the defect's axis, or else only where no other was found. A landing is the lowest such one that an atom dropped from that side relaxed into, which can lie within the sheet, or at which the proposed paths stopped at over 0.5 Å from the middle on that side, if the way from there has the same top. A barrier is the path's top over that landing, so it leaves out the energy to get away again afterwards. The binding energy is the free atom's and the empty sheet's, less that of the deepest minimum that counts, which needn't lie on the path. A height is over the sheet's middle plane, as that lies about the atom. The solid metal is fcc Ag.", "empty_sheet": {"cell": "C66H6", "unstrained_lattice_constant_A": 2.455, "faces_are_alike": true, "widest_straight_channel_radius_to_the_nuclei_A": 1.82, "buckling_A": 0.02, "cell_moment_muB": {"r²SCAN+rVV10": 0.0, "HSE06+rVV10": 0.0, "rev-vdW-DF2": 0.0, "RPBE": 0.0}, "work_function_of_the_upper_face_eV": 4.26, "about": "This is the lowest form that was found from starts near the plain cut. One whose atoms have hopped to other sites could be lower.", "largest_move_as_the_opening_relaxed_A": 0.13}, "free_atom_moment_muB": {"r²SCAN+rVV10": 1.0, "HSE06+rVV10": 1.0, "rev-vdW-DF2": 1.0, "RPBE": 1.0}, "energies": {"barrier_from_above_eV": {"r²SCAN+rVV10": 1.3, "HSE06+rVV10": 1.56, "rev-vdW-DF2": 1.32, "RPBE": 1.42}, "binding_energy_eV": {"r²SCAN+rVV10": 0.44, "HSE06+rVV10": 0.29, "rev-vdW-DF2": 0.31, "RPBE": -0.15}, "top_over_the_free_atom_eV": {"r²SCAN+rVV10": 0.86, "HSE06+rVV10": 1.27, "rev-vdW-DF2": 1.01, "RPBE": 1.57}, "deepest_minimum_over_the_solid_metal_eV": {"r²SCAN+rVV10": 2.72}, "top_over_the_solid_metal_eV": {"r²SCAN+rVV10": 4.02}, "deepest_minimum_over_an_adatom_on_the_perfect_sheet_eV": {"r²SCAN+rVV10": -0.17, "HSE06+rVV10": -0.12, "rev-vdW-DF2": -0.14, "RPBE": -0.09}, "top_over_an_adatom_on_the_perfect_sheet_eV": {"r²SCAN+rVV10": 1.13, "HSE06+rVV10": 1.44, "rev-vdW-DF2": 1.18, "RPBE": 1.33}}, "agreement": {"barrier_from_above": "The 4 functionals span 0.26 eV (20% of r²SCAN+rVV10's value), and agree on the sign.", "binding_energy": "The 4 functionals span 0.59 eV (134% of r²SCAN+rVV10's value), and differ in sign.", "top_over_the_free_atom": "The 4 functionals span 0.71 eV (83% of r²SCAN+rVV10's value), and agree on the sign."}, "rates": {"about": "log₁₀ of the passages a second of an atom at the upper landing, by Arrhenius's law with an assumed, and not calculated, attempt frequency of 10¹³ per second. It leaves out getting away on the far side, and the atom's leaving by easier ways.", "at_100_C": {"r²SCAN+rVV10": -4.6, "HSE06+rVV10": -8.1, "rev-vdW-DF2": -4.8, "RPBE": -6.2, "spread_in_decades": 3.5}, "at_400_C": {"r²SCAN+rVV10": 3.3, "HSE06+rVV10": 1.3, "rev-vdW-DF2": 3.1, "RPBE": 2.4, "spread_in_decades": 1.9}}, "landing_from_above": {"height_A": 2.21, "nearest_neighbours_A": {"C": [2.41]}, "guest_hirshfeld_moment_muB": 0.66, "guest_bader_charge_e": 0.1, "largest_move_of_a_sheet_atom_A": 0.38, "cell_moment_muB": {"r²SCAN+rVV10": 1.0, "HSE06+rVV10": 1.0, "rev-vdW-DF2": 1.0, "RPBE": 1.0}, "work_function_of_the_upper_face_eV": 4.16}, "top_of_the_path": {"height_A": -0.0, "nearest_neighbours_A": {"H": [2.05, 2.05, 2.05, 2.05, 2.2, 2.2]}, "guest_hirshfeld_moment_muB": 0.33, "guest_bader_charge_e": 0.29, "largest_move_of_a_sheet_atom_A": 1.09, "cell_moment_muB": {"r²SCAN+rVV10": 1.0, "HSE06+rVV10": 1.0, "rev-vdW-DF2": 0.99, "RPBE": 0.99}, "work_function_of_the_upper_face_eV": 3.9, "energy_of_bending_the_sheet_alone_eV": 0.67}, "path": {"about": "From above to below, in r²SCAN+rVV10, without the finer mesh. Energies count from the landing from above, and the images' include the smearing's entropy.", "steps": [{"minimum_eV": 0.0, "height_A": 2.21, "nearest_neighbours_A": {"C": [2.41]}}, {"hop": "climbed", "top_eV": 1.29, "images_height_A": [2.21, 2.02, 1.23, -0.0, -1.49, -2.09, -2.1, -2.12, -2.21], "images_eV": [0.0, 0.03, 0.51, 1.29, 0.34, 0.01, 0.02, 0.01, 0.0], "images_cell_moment_muB": [1.0, 1.0, 1.0, 1.0, 1.0, 1.0, 1.0, 1.0, 1.0]}, {"minimum_eV": 0.0, "height_A": -2.21, "nearest_neighbours_A": {"C": [2.41]}}], "crosses_this_far_from_the_axis_A": 0.0}, "structures": {"about": "Cartesian positions in Å, from r²SCAN+rVV10, of the guest and of 24 of the sheet's atoms about its way.", "cell": [[14.728, 0.0, 0.0], [-7.364, 12.755, 0.0], [0.0, 0.0, 14.0]], "empty": ["C -1.22 3.55 0.00", "C 0.00 2.89 -0.01", "C 2.47 -2.83 0.00", "C 2.51 -1.45 0.00", "C 2.51 1.45 -0.01", "C 3.69 0.72 0.00", "C 1.22 3.55 -0.01", "C 2.47 2.83 -0.01", "C 3.69 -0.72 0.00", "C -3.69 0.72 0.00", "C -2.47 -2.83 0.01", "C -1.22 -3.55 0.01", "C -3.69 -0.72 0.00", "C -2.51 -1.45 0.01", "C -2.50 1.45 0.00", "C -2.47 2.83 0.00", "C 0.00 -2.89 0.01", "C 1.22 -3.55 0.00", "H -1.57 -0.91 0.01", "H -1.57 0.91 0.00", "H 0.00 1.82 -0.01", "H 1.57 0.91 -0.01", "H 1.57 -0.91 0.00", "H 0.00 -1.82 0.01"], "landing_from_above": ["Ag 0.03 1.94 2.15", "C -1.23 3.55 -0.05", "C 0.00 2.87 -0.07", "C 2.47 -2.83 0.03", "C 2.50 -1.45 0.01", "C 2.50 1.45 -0.06", "C 3.69 0.72 -0.04", "C 1.23 3.55 -0.06", "C 2.47 2.84 -0.08", "C 3.69 -0.72 -0.01", "C -3.69 0.72 0.01", "C -2.47 -2.83 0.07", "C -1.22 -3.55 0.07", "C -3.69 -0.72 0.04", "C -2.50 -1.45 0.07", "C -2.50 1.45 -0.01", "C -2.47 2.83 -0.05", "C 0.00 -2.89 0.08", "C 1.22 -3.55 0.05", "H -1.57 -0.91 0.10", "H -1.57 0.91 0.00", "H 0.00 1.84 -0.39", "H 1.57 0.91 -0.06", "H 1.57 -0.91 0.01", "H 0.00 -1.82 0.12"], "top_of_the_path": ["Ag 0.00 0.00 0.00", "C -1.23 3.56 -0.52", "C 0.00 2.94 -0.74", "C 2.48 -2.84 0.41", "C 2.55 -1.44 0.43", "C 2.55 1.44 -0.43", "C 3.69 0.72 -0.11", "C 1.23 3.56 -0.52", "C 2.48 2.84 -0.41", "C 3.69 -0.72 0.10", "C -3.69 0.72 -0.10", "C -2.48 -2.84 0.41", "C -1.23 -3.56 0.52", "C -3.69 -0.72 0.11", "C -2.55 -1.44 0.43", "C -2.55 1.44 -0.43", "C -2.48 2.84 -0.41", "C 0.00 -2.94 0.74", "C 1.23 -3.56 0.52", "H -1.69 -0.87 0.77", "H -1.69 0.87 -0.76", "H 0.00 1.91 -1.09", "H 1.69 0.87 -0.77", "H 1.69 -0.87 0.76", "H 0.00 -1.91 1.09"]}, "run_times": ["relaxation with r²SCAN+rVV10 in our DFT code (2 atoms): 4 s on 8 vCPUs (AMD EPYC).", "starting structures, relaxed by the learned potential PET-MAD-S 1.6 (72 atoms): 65 s on 4 vCPUs (AMD EPYC).", "r²SCAN+rVV10 relaxations in our DFT code, with searches for lower electronic states, 10 runs (72 to 73 atoms): 57 to 403 s each on 16 vCPUs (AMD EPYC, Intel Xeon).", "a search for resting places and paths, by the learned potential PET-MAD-S 1.6 (73 atoms): 966 s on 8 vCPUs (AMD EPYC).", "r²SCAN+rVV10 climbing elastic band in our DFT code, with a search for lower electronic states at its top (73 atoms): 1,131 s on 16 vCPUs (AMD EPYC).", "single points in our DFT code, with searches for lower electronic states, by r²SCAN+rVV10, rev-vdW-DF2, RPBE, 5 runs (1 to 73 atoms): 39 to 683 s each on 16 vCPUs (AMD EPYC, Intel Xeon Platinum 8259CL).", "HSE06+rVV10 single point in our DFT code, started from r²SCAN+rVV10's, with searches for lower electronic states, 4 runs (1 to 73 atoms): 16 to 28 s each on one H200.", "single points in our DFT code, with searches for lower electronic states, by r²SCAN+rVV10 (72 atoms): 127 s on 16 vCPUs (AMD EPYC).", "r²SCAN+rVV10 relaxation of the solid metal in our DFT code (1 atoms): 7 s on 8 vCPUs (AMD EPYC)."]}